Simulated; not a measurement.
{"step": "MoOCl4* → MoCl4* + O*", "covered_by": "Mo*, 24 in the cell, or 19.4 a nm²", "face": "tetragonal MoSi₂(112)", "about": "Part of a network of reactions for the thermal atomic layer deposition of MoSi2 on itself. The slab was cut from the crystal at rev-vdW-DF2's lattice (a = 3.215, c = 7.867 Å), and is 8.3 Å thick, with its lowest 57% of atoms held and Si outermost. In rev-vdW-DF2 it had the lowest surface energy of 19 endings of 9 low-index faces that aren't polar, each in its smallest cell, at chemical potentials midway between those of the film's equilibria with its two neighbouring solids. In rev-vdW-DF2's tests of this slab with Cl, CO and an adatom, a finer k-mesh than the energies' moved an energy of adsorption by up to 0.02 eV (1.8%), a wider cell (where the site was the same) by 0.03 eV (2.3%), and more held layers by 0.09 eV (7.4%), where the percentages are of those energies' mean size. Its outer atoms shift off their symmetric places, in patterns that lie within 0.02 eV a cell of one another. The film is taken to be this form of the crystal, though it may grow in another, or be amorphous.", "method": "Plane-wave PAW DFT in our DFT code. rev-vdW-DF2 made the structures and vibrations, from starts that learned potentials proposed, and r²SCAN+rVV10, optB88-vdW and RPBE are single points on those structures. optB88-vdW is close kin to rev-vdW-DF2, so their agreement shows little. RPBE has no dispersion, so it binds large fragments too weakly, to the slab and to each other. A star marks what is adsorbed. Energies are electronic, with no zero-point energy unless they say so. PET-MAD ran with D3 dispersion. The slab is Mo24Si60, with its lowest 48 atoms held, in a cell of 1.24 nm² by 27.5 Å, with a dipole correction. Its k-mesh is 2×2 shifted for structures and 3×3 for energies, which are extrapolated from a Gaussian smearing of 0.2 eV. Each energy had a search for lower electronic states. rev-vdW-DF2's also tested for a magnet, and the other methods have spin only where it found one. In a bond or a structure the slab's atoms are marked (s) and the layer's (l), and z is from the slab's highest atom under the layer alone. Atoms count as bonded within 1.22 times the sum of their covalent radii plus 0.1 Å, and hollows of different stacking aren't told apart. Wavenumbers are with the slab held still, so by the reduced mass the stretch of a bond to one of its atoms is too low, by up to about half where that atom is much the lighter. The layer is held still too, so the stretch of a heavy atom's bond to one of its light atoms can be several times too low. The layer serves as the surface. Its atoms stay near their places in the lowest arrangement found in which all touch the slab, and none of the slab's moves by over about 1.8 Å. Each energy is taken against that layer alone. Whatever the equation names is added to the whole layer. Whether such a layer would form, or last at a process's temperature, isn't tested here. Each reactant and product is at its lowest found, in a cell of its own with the whole layer.", "the_layer_alone_in_rev-vdW-DF2": {"copies_by_their_bonds": {"Mo to 1 Si": 9, "Mo to 2 Mo and 5 Si": 6, "Mo to 1 Mo and 2 Si": 3, "Mo to 1 Mo and 3 Si": 3, "Mo to 2 Si": 3}, "contacts_of_bonding_length_between_copies": {"Mo–Mo": 73}}, "search": "The learned potential PET-MAD began 36 scans and 80 guesses with the bonds half made, and refined the lowest. Another search began from a low pose of MoOCl4* that DFT had relaxed. DFT tried only the lowest few paths, and a lower one may exist. Moves between sites are taken to be faster than the step.", "known_errors": ["Against 15 barriers of small molecules on Ru, Rh, Ir and NiAl, derived from measurements (three are those of functionals that match molecular beams, one of them RPBE), the mean absolute error was 0.41 eV (46% of the mean size) in rev-vdW-DF2, 0.50 (55%) in r²SCAN+rVV10, 0.35 (39%) in optB88-vdW and 0.16 (18%) in RPBE. On average rev-vdW-DF2 put the 7 from the gas 0.56 eV (77%) too low, the 5 splittings on the surface 0.29 eV (31%) too low and the 3 recombinations 0.28 eV (22%) too high. In rev-vdW-DF2, 29 differences between them of over 0.2 eV (0.87 on average) were 58% off, and 86% had the right sign. So rev-vdW-DF2 missed our pass mark (0.2 eV and 25%, with differences under 50% off and 85% right in sign). RPBE met it. Trends between faces are barely tested. No measured case had a halogen, a precursor or a large ligand, or was on Mo or a silicide.", "In all 26 whole reactions that were checked against tabulated enthalpies (of metal halides, carbonyls and RuO₄), all four methods put the way from the gaseous precursor to the film too far uphill, by a mean 1.6 to 1.9 eV a molecule (47% to 57% of the mean size). Their spread doesn't show this error, and how it's shared among the steps is unknown.", "That check is of clean faces. Among spectators only two values were checked, water's binding among O on Ru and CO's barrier to burning among O on Rh (with 0.44 of a layer, against the measured 0.5), and the mean absolute error was 0.18 eV (20% of the mean size) in rev-vdW-DF2, 0.33 (37%) in r²SCAN+rVV10, 0.18 (21%) in optB88-vdW and 0.27 (30%) in RPBE. These are too few for a pass.", "A lower arrangement may exist. A fragment that is no step's reactant has seldom had such a start.", "Of 161 random states and tops on covered faces, a search twice as long from another seed found one lower by over 0.1 eV for 29 (18%), by 1.12 eV at most, and only a higher one for 25. It found one for 1 of the 2 that had none.", "In 14 random cases with no spin in the narrower cells, VASP's r²SCAN+rVV10 gave the saddles' heights over their two ends within 0.008 eV of this program's on average (1.0% of their mean size), and 0.04 eV at worst."], "outcome": "The top is a saddle that was converged on DFT's forces, with a negative curvature along its mode. DFT relaxations from its two sides gave the structures before and after it. Those could stop at 0.05 eV/Å, so either may be a shelf and no true minimum.", "top_above_the_reactants_eV": {"covered": {"rev-vdW-DF2": 0.67, "r²SCAN+rVV10": 0.67, "optB88-vdW": 0.61, "RPBE": 0.61, "range": "0.06 eV, 9% of their mean size (0.06 eV without RPBE)"}}, "top_above_the_free_molecule_eV": {"covered": {"rev-vdW-DF2": -7.1, "r²SCAN+rVV10": -7.83, "optB88-vdW": -7.08, "RPBE": -5.23, "range": "2.60 eV, 38% of their mean size (0.75 eV without RPBE)", "signs": "agree"}}, "rates": {"about": "By transition-state theory, at kT/h over the highest in free energy of the top and the two sides, with no tunnelling, diffusion or count of equivalent paths. Where two fragments meet, a constant is per site, and is to be multiplied by both coverages. The adsorbate's atoms vibrate harmonically on a rigid slab, with imaginary modes and those under 50 cm⁻¹ raised to that, which understates the entropy of what is loosely bound. They leave out the layer's own vibrations and the entropy of its arrangements. The products apart have no energy here, so no rise to them is counted.", "°C": [200, 300, 400], "forward": {"rev-vdW-DF2_zero_point_change_to_the_top_eV": -0.02, "rev-vdW-DF2_prefactor_over_the_top_at_300_°C_per_s": "4.5e+12", "log10_rate_constant_per_s": {"rev-vdW-DF2": [5.7, 6.9, 7.8], "r²SCAN+rVV10": [5.7, 6.9, 7.8], "optB88-vdW": [6.3, 7.4, 8.2], "RPBE": [6.3, 7.5, 8.3], "range": [0.6, 0.6, 0.5], "range_without_RPBE": [0.6, 0.5, 0.4]}}, "from_the_gas": {"about": "Of an ideal gas that is trapped at every collision, and then either leaves or takes this step, on 15 sites a nm².", "collisions_per_site_and_s_at_10_Pa": [5100.0, 4600.0, 4300.0], "log10_chance_per_collision": {"rev-vdW-DF2": [0.0, 0.0, 0.0], "r²SCAN+rVV10": [0.0, 0.0, 0.0], "optB88-vdW": [0.0, 0.0, 0.0], "RPBE": [0.0, 0.0, 0.0], "range": [0.0, 0.0, 0.0], "range_without_RPBE": [0.0, 0.0, 0.0]}}}, "in_rev-vdW-DF2": {"apart": {"MoOCl4*": "Mo to 5 Mo; Cl to 2 Mo (×2); Cl to 1 Mo; O to 2 Mo", "MoCl4*": "Mo to 3 Mo; Cl to 1 Mo (×4)"}, "along_the_path": {"before": {"eV_against_the_top_on_the_structures_mesh": -0.28, "parting_Mo1–O6_Å": 2.06, "bonded": "Mo to 4 Mo; Cl to 1 Mo (×2); Cl to 2 Mo; O to 2 Mo"}, "top": {"eV_against_the_top_on_the_structures_mesh": 0.0, "parting_Mo1–O6_Å": 2.58, "bonded": "Mo to 5 Mo; Cl to 1 Mo (×2); Cl to 2 Mo; O to 2 Mo"}, "after": {"eV_against_the_top_on_the_structures_mesh": -0.65, "parting_Mo1–O6_Å": 3.35, "bonded": "Mo to 4 Mo; Cl to 1 Mo (×2); Cl to 2 Mo; O to 2 Mo"}}, "at_the_top": {"bonds_to_the_slab_Å": {"Mo1–Mo(l)": [2.57, 2.96, 3.19, 3.25, 3.25], "Cl2–Mo(l)": [2.32], "Cl4–Mo(l)": [2.34], "Cl5–Mo(l)": [2.47, 2.51], "O6–Mo(l)": [1.93, 1.96]}, "own_bonds_Å": {"Mo1–Cl2": 2.58, "Mo1–Cl3": 2.37, "Mo1–Cl4": 2.53, "Mo1–Cl5": 2.56}, "bader_charge_e": -2.04, "bader_charges_e": {"Mo1": 1.08, "Cl2": -0.52, "Cl3": -0.51, "Cl4": -0.51, "Cl5": -0.59, "O6": -0.99}, "work_function_eV": {"the_layer_alone": 4.26, "with_it": 5.26}, "wavenumbers_cm-1": "45i 60 73 81 117 129 135 159 171 179 200 213 262 303 309 321 342 561", "structure_Å": "Mo1 0.00 0.00 3.97; Cl2 -2.28 0.58 5.03; Cl3 0.68 -0.42 6.20; Cl4 0.50 2.36 4.73; Cl5 -0.65 -2.46 4.19; O6 2.58 0.02 3.76; Mo(l) 0.37 2.85 2.45; Mo(l) -1.02 1.02 1.38; Mo(l) -1.98 -1.83 2.16; Mo(l) 1.67 0.28 2.04; Mo(l) -2.95 0.38 2.81; Mo(l) 0.62 -3.52 2.34; Mo(l) 4.12 -0.52 2.75"}}, "notes": ["The clean face's top is no saddle."], "doubts": ["Some of these results are doubtful; see the notes after them."], "notes_on_the_results": {"doubts": ["MoOCl4* moves distant atoms of the slab or the layer by up to 0.72 Å, so its energy may include a change of the face itself.", "In rev-vdW-DF2 4 of 5 starts of MoOCl4* didn't stay as they were. The lowest of those became MoOCl* + 3 Cl*, 1.18 eV below the given state, which may be short-lived.", "On PET-MAD 95 of 112 starts of MoOCl4* broke up, so it may split as it lands. Its state is only the lowest that stayed whole.", "In rev-vdW-DF2 4 of 5 starts of MoCl4* didn't stay as they were. The lowest of those became MoCl2* + 2 Cl*, 1.33 eV below the given state, which may be short-lived.", "On PET-MAD 87 of 112 starts of MoCl4* broke up, so it may split as it lands. Its state is only the lowest that stayed whole.", "The clean face's top moves distant atoms of the slab by up to 0.54 Å, so its energy may include a change of the face itself."]}, "run_times": ["a search for a fragment's layers with the learned potential PET-MAD (112 atoms): 2,851 s on 16 vCPUs (AMD EPYC).", "anneals by molecular dynamics, and relaxations with a learned potential, and not DFT (108 atoms): 99 s on one shared H100.", "relaxations with a learned potential, and not DFT (108 atoms): 1 s on one shared H100.", "rev-vdW-DF2 relaxation of a slab in our DFT code, 5 runs (108 atoms): 120 to 332 s each on 16 vCPUs (AMD EPYC, Intel Xeon).", "rev-vdW-DF2 single point on a slab in our DFT code, with a search for lower electronic states, 3 runs (108 atoms): 69 to 436 s each on 16 vCPUs (AMD EPYC, Intel Xeon).", "a search for a fragment's poses with the learned potential PET-MAD (114 atoms): 3,701 s on 16 vCPUs (Intel Xeon).", "a search for a step's saddles with the learned potential PET-MAD, 2 runs (114 atoms): 2,318 to 4,826 s each on 16 vCPUs (AMD EPYC).", "rev-vdW-DF2 search for a saddle and its ends in our DFT code, with the learned potential PET-MAD choosing the steps, 2 runs (114 atoms): 1,563 to 3,784 s each on 16 vCPUs (AMD EPYC).", "r²SCAN+rVV10 single point on a slab in our DFT code, with a search for lower electronic states, 2 runs (108 to 114 atoms): 180 to 256 s each on 16 vCPUs (AMD EPYC).", "optB88-vdW single point on a slab in our DFT code, with a search for lower electronic states, 2 runs (108 to 114 atoms): 126 to 135 s each on 16 vCPUs (Intel Xeon).", "RPBE single point on a slab in our DFT code, with a search for lower electronic states, 2 runs (108 to 114 atoms): 104 to 173 s each on 16 vCPUs (Intel Xeon).", "rev-vdW-DF2 single point on a slab in our DFT code, with a search for lower electronic states (114 atoms): 197 s on 32 vCPUs (AMD EPYC).", "rev-vdW-DF2 force constants of an adsorbate by finite differences in our DFT code (114 atoms): 1,835 s on 16 vCPUs (Intel Xeon)."]}